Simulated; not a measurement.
{"formula": "Y3Pt4Zn2", "space_group": "C2/m", "property": "Bader charges", "method": {"name": "r²SCAN, with Bader's analysis of the density", "program": "our DFT code", "known_error": "In our tests on over 100 crystals, our DFT code's and VASP's mean charges of an element differed by 0.01 e in the median, and by about 0.3 e at most, in perchlorates, where our DFT code's match a calculation with all the electrons."}, "notes": ["Sites are numbered by element in the order of the structure's list, and are given only where an element's atoms differ by 0.05 e or more.", "A Bader charge is not an oxidation state: in a salt it's usually smaller, and in an alloy it also counts how the atoms share the space.", "Our own script averages the atoms' charges, and gives any maximum of the density on a bond between two like atoms of a non-metal or metalloid to those atoms.", "Electrons between the atoms, as in an electride, count as an atom's unless the density has a maximum there.", "The values leave out spin–orbit coupling."], "values": {"mean_charges_e": {"Y": 1.82, "Pt": -1.45, "Zn": 0.18}, "charges_of_unlike_sites_e": {"Y1": 1.86, "Y2": 1.8}, "mean_basin_volumes_Å3": {"Y": 14.8, "Pt": 26.4, "Zn": 14.7}}, "structure": {"cell": {"a": 10.989, "b": 4.199, "c": 8.633, "beta": 115.91}, "sites": [["Y", "2a", 0, 0, 0], ["Y", "4i", 0.3611, 0, 0.3045], ["Pt", "4i", 0.0797, 0, 0.4124], ["Pt", "4i", 0.2912, 0, 0.9316], ["Zn", "4i", 0.3356, 0, 0.6686]], "relaxed_in": "r²SCAN", "starting_structure": "a calculated one from the Alexandria database"}, "ground_state": {"method": "r²SCAN", "program": "our DFT code", "energy_above_hull_meV_per_atom": 47, "magnetic_order": "none"}, "run_times": {"this_property": ["Our DFT code, r²SCAN single point with Bader charges (9 atoms, 525 k-points): 14 s on 16 vCPUs (AMD EPYC)."]}}